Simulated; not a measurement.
{"formula": "YbNi2B2C", "space_group": "I4/mmm", "property": "electric field gradients and quadrupole couplings", "method": {"name": "r²SCAN", "program": "our DFT code", "known_error": "In our tests on 74 crystals, 83 quadrupole couplings of various elements lay typically 10% from the measured ones, and within 25% four times in five, though small ones can be far off."}, "notes": ["The gradients are for atoms at rest. Vzz is the tensor's principal value of largest size. A coupling is the size of eQVzz/h, for the isotope's tabulated quadrupole moment Q (Stone, IAEA, INDC(NDS)-0833, 2021).", "Spin–orbit coupling is left out, which can move the gradients at and beside Yb. In our tests it moved some heavy elements' by next to nothing, and Bi's in Bi₂Se₃ by over half.", "The gradient at Ni is less sure than the known error says. In our repeats of gradients over 0.3 × 10²¹ V/m² that passed our other checks, our DFT code's and VASP's sizes differed by over a quarter at 17 of 48 sites of Ni and 12 of 44 of Ir, against 4% of all others.", "The remaining notes are on the crystal's structure and ground state.", "r²SCAN binds trivalent Yb too weakly, by about 0.6 eV for each Yb atom beyond its usual error, and divalent YbCl₂ by 0.4, in our tests against measurement. It also puts Yb's filled 4f levels too high, which narrows the gap of a compound of divalent Yb or closes it."], "caution": "Some of these results are doubtful; see the notes after them.", "structure": {"cell": {"a": 3.496, "c": 10.352}, "sites": [["Yb", "2a", 0, 0, 0], ["Ni", "4d", 0, 0.5, 0.25], ["B", "4e", 0, 0, 0.357], ["C", "2b", 0, 0, 0.5]], "relaxed_in": "r²SCAN", "starting_structure": "a calculated one from the Materials Project"}, "values": {"sites": {"Yb": {"Vzz_1e21_V_per_m2": null}, "Ni": {"Vzz_1e21_V_per_m2": 2.54, "asymmetry": 0.0, "isotope": "61Ni", "quadrupole_coupling_size_MHz": 9.97, "highest_NQR_line_MHz": 4.98}, "B": {"Vzz_1e21_V_per_m2": -1.33, "asymmetry": 0.0, "Vzz_axis": "along c (towards a neighbouring C)", "isotope": "11B", "quadrupole_coupling_size_MHz": 1.31, "highest_NQR_line_MHz": 0.654}, "C": {"Vzz_1e21_V_per_m2": -1.75, "asymmetry": 0.0}}}, "ground_state": {"method": "r²SCAN", "program": "our DFT code", "energy_above_hull_meV_per_atom": 0, "magnetic_order": "none"}, "notes_on_the_results": {"notes": ["In 10²¹ V/m², Vzz comes out as +18.0 (asymmetry 0.00) at Yb. That isn't given as a value, since the f shell may be partly filled, and this calculation can't be relied on for which of its orbitals are filled.", "By Löwdin's projections, B's p orbital along the axis of Vzz holds 0.95 electrons, and the two across it 0.85 each on average. These counts move charge from anions to cations, so they compare only between sites with like neighbours, and to about 0.03 electron. In our tests an imbalance of under 0.2 electron followed the gradient poorly.", "At Ni and C, a coarser mesh of k-points may change the gradient by up to a quarter, or by 0.04 × 10²¹ V/m² where it is small.", "The remaining notes are on the crystal's structure and ground state.", "Two compounds that might be among its lowest competing phases, Yb₂Ni₁₅B₉ (space group Cmce, with 104 atoms in its primitive cell) and YbNi₄B (structure by analogy, space group Imma, with 36 atoms in its primitive cell), went uncalculated, so the energy above the hull may be too low.", "Spin–orbit coupling takes the ground state's density of states at the Fermi level from 0.45 to 0.76 per eV per atom. So large a change may come from a sharp peak, and is then unreliable."]}, "run_times": {"this_property": ["Our DFT code, r²SCAN single point with electric field gradients (6 atoms, 6,561 k-points): 16 s on 16 vCPUs (AMD EPYC).", "Our DFT code, r²SCAN single point with electric field gradients (6 atoms, 3,087 k-points): 23 s on 4 vCPUs (AMD EPYC).", "Our DFT code, r²SCAN single point (6 atoms, 1,600 k-points): 18 s on 4 vCPUs (AMD EPYC).", "Together these used 7.0 vCPU-minutes."]}}